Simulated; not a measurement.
{"material": "amorphous Ge₃₇Sb₁₉Se₄₄", "family": "selector and phase-change alloys", "design": {"base": "Se", "second": "Sb", "second_percent": 19, "third": "Ge", "third_percent": 37, "fourth": null, "fourth_percent": 0}, "nominal_atomic_percent": {"Ge": 37.0, "Sb": 19.0, "Se": 44.0}, "method": "One cell of this glass, which learned potentials quenched from the melt and DFT then relaxed. One cell's values scatter about the glass's. The melts were cooled under a load, which was chosen to bring six trial glasses near their measured densities. So fast a quench leaves more disorder than a real glass has, and the composition may really crystallise or unmix. VASP then calculated the cells in r²SCAN+rVV10 at one k-point, without spin. A cell counts as relaxed if no force is over 0.15 eV/Å. A learned potential proposes how the ions follow a strain or a field, and directions in which it slides are pinned. That can leave one cell's modulus a fifth too high. The moduli are Voigt's averages, an upper bound. Neighbours are counted within 0.4 Å of the sum of their covalent radii but not across four-membered rings, and their means are over the atoms. The mean bond length averages each kind of bond's median. The formation energy is from the elements' crystals and molecules, whose runs had their own cutoff and k-meshes, with no correction. The electrons' responses are plain r²SCAN's. The spectrum is of independent electrons on a finer mesh, with the empty bands raised by HSE06's shift. Tauc's line is fitted where α is 100,000 to 400,000 per cm. The index is at 1550 nm, from that spectrum alone. The index leaves out the defects' absorption, below the Tauc gap or under 0.25 eV in r²SCAN. A nearly gapless cell's index can be a fifth from the others'.", "check_against_measurements": {"summary": "Against measurements on chalcogenide films and glasses, this method's mean error, and its root-mean-square error in a change, were: density 3% low and 4% (32 cases, and 1 with no value); Young's modulus 14% low and 20% (32 cases); index 7% high and 11% (18 cases); dielectric constant κ 4% high and 24% (8 cases, and 2 with no value); Tauc gap 22% low and 29% (27 cases). Over amorphous materials of all sorts, they were 1% high and 2% for 50 bond lengths, and 1% high and 13% for 53 coordination numbers. Between like materials the Tauc gap did no better than predicting no change. There were too few cases to judge dielectric constant κ. No formation energy or thermal conductivity was compared.", "properties": {"density": {"bar": "met", "least_change_taken_as_resolved": "10%"}, "Young's modulus": {"bar": "missed, with an error in a change of 20%, against a bar of 13% and 44% for predicting no change", "least_change_taken_as_resolved": "22%"}, "refractive index": {"bar": "missed, with an error in a change of 11%, against a bar of 3.5% and 22% for predicting no change", "least_change_taken_as_resolved": "13%"}, "mean bond length": {"bar": "missed, with an error in a change of 2.7% among films, against a bar of 2% and 22% for predicting no change", "least_change_taken_as_resolved": "4%"}, "mean coordination number": {"bar": "missed, with an error in a change of 13% (15% among films), against a bar of 10% and 69% for predicting no change", "least_change_taken_as_resolved": "17%"}}, "failed": {"Tauc gap, between like materials": "an error in a change of 29%, against a bar of 9% and 24% for predicting no change"}}, "atoms_in_the_cell": {"Ge": 38, "Sb": 20, "Se": 45}, "density_g_per_cm3": 5.123, "youngs_modulus_gpa": 32.593, "mean_coordination": 3.01, "mean_bond_length_angstrom": 2.558, "formation_energy_ev_per_atom": -0.087, "static_dielectric_constant": 28.184, "refractive_index": 4.115, "tauc_gap_ev": 0.611, "bulk_modulus_gpa": 25.421, "shear_modulus_gpa": 12.669, "electronic_dielectric_constant": 14.213, "hse06_gap_between_levels_at_gamma_ev": 0.794, "failures": [], "structure_from_the_learned_potential": {"cubic_cell_side_angstrom": 14.174, "positions_angstrom": {"Ge": [[11.25, 13.455, 5.787], [11.988, 11.999, 7.641], [6.266, 12.18, 6.351], [2.176, 5.557, 12.728], [2.322, 8.828, 6.095], [5.968, 4.692, 3.462], [2.759, 0.424, 9.964], [6.886, 5.873, 10.622], [11.349, 10.482, 2.839], [6.057, 11.002, 13.673], [2.097, 12.11, 12.944], [12.994, 9.805, 4.752], [10.581, 6.23, 8.439], [10.797, 6.86, 4.198], [8.532, 7.293, 3.294], [12.24, 0.222, 13.153], [10.451, 8.406, 9.568], [9.895, 1.9, 0.85], [1.021, 5.849, 4.688], [4.218, 13.524, 1.314], [12.397, 13.945, 2.736], [13.519, 6.098, 10.448], [8.337, 7.882, 10.762], [14.112, 7.827, 3.63], [14.171, 9.738, 10.283], [1.692, 13.073, 6.879], [8.491, 13.054, 9.402], [0.391, 3.881, 9.328], [3.87, 11.576, 6.505], [10.184, 3.665, 13.222], [3.049, 3.433, 11.747], [0.898, 11.308, 2.604], [12.311, 5.113, 7.082], [13.647, 8.881, 0.194], [7.048, 7.243, 0.017], [3.36, 2.612, 3.321], [4.017, 4.022, 9.505], [5.035, 0.162, 11.35]], "Sb": [[6.765, 8.169, 7.284], [12.927, 13.845, 9.435], [0.581, 1.064, 0.061], [8.247, 10.366, 5.968], [3.53, 14.169, 3.804], [3.229, 7.815, 11.6], [0.821, 3.196, 4.044], [2.281, 3.653, 7.469], [8.289, 3.369, 3.943], [4.942, 8.841, 0.663], [7.12, 1.755, 6.074], [9.727, 10.817, 8.47], [6.182, 7.256, 4.541], [3.722, 1.305, 13.544], [13.67, 3.477, 1.442], [4.661, 3.605, 1.128], [8.393, 10.937, 12.362], [9.968, 1.461, 6.595], [6.061, 9.922, 3.167], [8.246, 3.668, 9.962]], "Se": [[6.97, 9.834, 10.436], [0.217, 6.247, 6.959], [11.515, 4.683, 4.906], [11.562, 2.246, 2.641], [11.233, 8.489, 5.862], [5.802, 2.523, 9.322], [12.717, 2.981, 8.048], [8.201, 5.733, 1.514], [8.072, 2.73, 12.342], [7.778, 1.73, 1.99], [8.005, 13.455, 11.666], [10.021, 0.713, 9.094], [6.352, 13.356, 8.432], [11.912, 2.265, 12.027], [4.627, 3.465, 5.146], [1.364, 8.613, 1.892], [13.062, 11.282, 1.019], [4.1, 9.517, 7.761], [1.232, 9.711, 12.576], [1.364, 7.604, 9.739], [12.088, 8.669, 11.286], [13.993, 5.818, 12.822], [1.044, 14.111, 2.395], [4.422, 11.814, 11.981], [1.34, 12.669, 9.418], [13.836, 10.586, 6.932], [6.46, 12.58, 1.272], [3.206, 6.668, 5.272], [6.499, 13.856, 4.587], [8.607, 9.421, 2.226], [3.12, 1.072, 7.637], [5.809, 5.734, 12.777], [8.571, 5.993, 7.211], [9.011, 7.965, 13.046], [1.117, 2.077, 10.91], [12.315, 12.539, 11.566], [10.265, 12.636, 3.741], [10.338, 13.77, 0.282], [13.328, 0.085, 5.073], [3.362, 10.459, 4.413], [4.822, 6.307, 9.396], [2.933, 11.414, 1.023], [2.585, 5.209, 0.918], [12.211, 7.214, 2.283], [10.525, 5.259, 10.594]]}}, "structure_relaxed_by_dft": {"cubic_cell_side_angstrom": 14.154, "positions_angstrom": {"Ge": [[11.311, 13.451, 5.817], [12.013, 11.971, 7.665], [6.258, 12.193, 6.359], [2.109, 5.634, 12.78], [2.286, 8.817, 6.068], [5.972, 4.679, 3.534], [2.837, 0.499, 9.922], [6.808, 5.816, 10.525], [11.367, 10.547, 2.838], [6.052, 10.892, 13.689], [2.205, 12.111, 12.939], [12.947, 9.783, 4.771], [10.521, 6.201, 8.355], [10.739, 6.819, 4.203], [8.491, 7.289, 3.291], [12.211, 0.136, 13.284], [10.409, 8.353, 9.573], [9.833, 1.9, 0.857], [0.947, 5.834, 4.613], [4.32, 13.553, 1.286], [12.386, 13.959, 2.714], [13.526, 6.081, 10.378], [8.298, 7.788, 10.75], [14.045, 7.825, 3.565], [14.109, 9.761, 10.264], [1.698, 13.062, 6.841], [8.567, 12.999, 9.423], [0.378, 3.88, 9.307], [3.861, 11.553, 6.474], [10.185, 3.641, 13.217], [2.959, 3.553, 11.722], [0.932, 11.491, 2.6], [12.296, 5.088, 7.066], [13.573, 8.901, 0.205], [6.999, 7.097, 0.01], [3.376, 2.59, 3.308], [3.89, 4.098, 9.476], [5.173, 0.486, 11.221]], "Sb": [[6.738, 8.241, 7.228], [13.001, 13.763, 9.484], [0.55, 1.09, 14.121], [8.264, 10.405, 5.941], [3.542, 14.116, 3.831], [3.14, 7.897, 11.638], [0.791, 3.178, 3.989], [2.22, 3.648, 7.392], [8.309, 3.356, 4.037], [4.938, 8.717, 0.694], [7.064, 1.809, 6.172], [9.737, 10.771, 8.404], [6.134, 7.261, 4.534], [3.712, 1.504, 13.399], [13.632, 3.483, 1.383], [4.696, 3.626, 1.091], [8.437, 10.816, 12.458], [9.94, 1.454, 6.59], [6.095, 9.909, 3.109], [8.239, 3.624, 9.894]], "Se": [[6.996, 9.795, 10.487], [0.229, 6.226, 6.909], [11.557, 4.668, 4.862], [11.554, 2.283, 2.607], [11.2, 8.445, 5.865], [5.623, 2.475, 9.45], [12.68, 2.935, 8.014], [8.171, 5.649, 1.545], [8.062, 2.734, 12.295], [7.776, 1.7, 2.11], [8.143, 13.318, 11.698], [10.087, 0.69, 9.108], [6.398, 13.289, 8.473], [11.938, 2.205, 12.13], [4.616, 3.441, 5.196], [1.324, 8.523, 1.805], [13.082, 11.326, 1.011], [4.105, 9.476, 7.75], [1.225, 9.703, 12.566], [1.371, 7.632, 9.695], [12.018, 8.722, 11.261], [13.897, 5.815, 12.778], [1.073, 14.14, 2.335], [4.526, 11.845, 12.051], [1.453, 12.65, 9.446], [13.826, 10.506, 6.983], [6.51, 12.395, 1.371], [3.136, 6.669, 5.213], [6.382, 13.951, 4.629], [8.642, 9.397, 2.169], [3.112, 1.065, 7.539], [5.723, 5.689, 12.676], [8.54, 5.968, 7.1], [8.986, 7.779, 13.034], [1.079, 2.102, 10.879], [12.37, 12.47, 11.623], [10.236, 12.66, 3.821], [10.206, 13.725, 0.333], [13.374, 0.078, 5.026], [3.396, 10.398, 4.381], [4.794, 6.336, 9.271], [2.968, 11.412, 1.046], [2.667, 5.316, 0.966], [12.099, 7.218, 2.258], [10.427, 5.141, 10.499]]}}, "run_times": ["melt and quench on a learned NEP in LAMMPS, and an anneal on PET-MAD-S 1.6, 6 runs (97 to 103 atoms): 877 to 1,572 s each on 4 vCPUs (AMD EPYC, Intel Xeon).", "r²SCAN+rVV10 relaxation in VASP, 6 runs (97 to 103 atoms): 334 to 1,064 s each on 16 vCPUs (AMD EPYC, Intel Xeon).", "r²SCAN response to a field in VASP, 4 runs (97 to 103 atoms): 1,670 to 3,244 s each on 16 vCPUs (AMD EPYC, Intel Xeon).", "r²SCAN+rVV10 elastic constants in VASP, 6 runs (97 to 103 atoms): 780 to 2,370 s each on 16 vCPUs (AMD EPYC, Intel Xeon).", "HSE06 levels in VASP, 4 runs (97 to 103 atoms): 118 to 219 s each on 16 vCPUs (AMD EPYC, Intel Xeon).", "r²SCAN optical spectrum in VASP, 4 runs (97 to 103 atoms): 357 to 563 s each on 16 vCPUs (Intel Xeon).", "r²SCAN+rVV10 force constants in VASP, 3 runs (97 to 103 atoms): 620 to 695 s each on 16 vCPUs (AMD EPYC, Intel Xeon)."]}